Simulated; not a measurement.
{"formula": "Li2TeO3", "space_group": "C2/c", "property": "one free layer's structure and bands, and the energy to peel it off the crystal", "method": {"name": "r²SCAN+rVV10, with HSE06 for the gap that is marked so", "program": "dft", "known_error": "In our tests its exfoliation energies lay within the wide scatter of measurements for three crystals and 35% under the one measurement for a fourth, the gaps of 11 monolayers were on average a fifth narrower than tunnelling spectra give on a substrate (which itself narrows them), and the ionisation energies of three dichalcogenides were within 0.15 eV of the usual values on a substrate, so that with the narrow gaps their affinities came out 0.4 to 0.6 eV too large, while wide-gap BN's ionisation energy was 1.5 eV too small. Those tests were all without HSE06."}, "notes": ["Here k is in the reciprocal vectors of the layer's cell.", "The layer's other figures leave out spin–orbit coupling.", "The shortest contact between the crystal's layers is Te–O.", "The layer was relaxed with about 14 Å of vacuum between its images, keeping its symmetry, and wasn't tested for distortions or unstable vibrations. Its cell is converged to about 0.3% by its stress, with any steps made between relaxations in fixed cells.", "The space group and the ground state are the bulk crystal's, as are the sizes of the errors in the later notes, though their warnings about the method hold for the layer too.", "The remaining notes are on the crystal's structure and ground state.", "The gap in r²SCAN+rVV10 is typically 20 to 30% too narrow, by our tests."], "caution": "Some of these results are doubtful; see the notes after them.", "values": {"exfoliation_energy_meV_per_Å2": 18.3, "exfoliation_energy_meV_per_atom": 36, "layer_band_gap_eV": 4.47, "layer_gap_is_direct": false, "layer_least_direct_gap_eV": 4.71, "layer_valence_top_at": "Γ", "layer_conduction_bottom_at": "k = (0, 0.5)", "layer_band_gap_hse06_eV": 5.27, "layer_band_gap_with_spin_orbit_eV": 4.45, "layer_ionisation_energy_eV": 5.71, "layer_electron_affinity_eV": 1.24, "layer_magnetic_order": "none", "layer_thickness_between_outermost_nuclei_Å": 4.33, "layer_strain_when_freed_percent": {"least": -0.6, "greatest": 1.6}, "layer_spacing_in_the_crystal_Å": 6.65, "shortest_contact_between_layers_Å": 3.26}, "structure": {"free_layer": {"layer_group_in_its_standard_setting": "c2/m11", "cell": {"a": 5.073, "b": 5.358, "gamma": 118.25}, "columns": ["element", "x", "y", "height_Å"], "atoms": [["Li", 0.1536, 0.685, -0.897], ["Li", 0.4685, 0.315, -0.897], ["Li", 0.5315, 0.685, 0.897], ["Li", 0.8464, 0.315, 0.897], ["Te", 0.8036, 0.0, -2.164], ["Te", 0.1964, 0.0, 2.164], ["O", 0.1617, 0.0, -1.795], ["O", 0.5435, 0.6998, -1.09], ["O", 0.8438, 0.3002, -1.09], ["O", 0.1562, 0.6998, 1.09], ["O", 0.4565, 0.3002, 1.09], ["O", 0.8383, 0.0, 1.795]], "relaxed_in": "r²SCAN+rVV10"}, "bulk_crystal": {"cell": {"a": 4.993, "b": 9.501, "c": 13.363, "beta": 95.75}, "sites": [["Li", "8f", 0.2081, 0.2536, 0.3196], ["Li", "8f", 0.2087, 0.0616, 0.8168], ["Te", "8f", 0.2428, 0.4032, 0.9137], ["O", "8f", 0.1321, 0.4054, 0.6076], ["O", "8f", 0.1789, 0.053, 0.6687], ["O", "8f", 0.1824, 0.2449, 0.1712]], "relaxed_in": "r²SCAN+rVV10", "starting_structure": "a calculated one from the Materials Project"}}, "ground_state": {"method": "r²SCAN+rVV10", "program": "dft", "energy_above_hull_meV_per_atom": 0, "magnetic_order": "none"}, "notes_on_the_results": {"notes": ["Where the edges lie is less sure than the gap, since other valleys may come close.", "In HSE06, by the DFT code, at the same positions and without spin–orbit coupling, the layer's gap is 5.27 eV, indirect by 0.28 eV. The crystal's gap in HSE06 is 4.75 eV.", "In the DFT code's r²SCAN+rVV10, the layer's gap is 4.45 eV with spin–orbit coupling and 4.46 eV without."]}, "run_times": {"this_property": ["r²SCAN+rVV10 single point, 3 runs (24 atoms, 50 k-points): 6 to 9 s each on 16 vCPUs (AMD EPYC), summing to 22 s.", "r²SCAN+rVV10 single point, 3 runs (12 atoms, cell with vacuum): from 10 s (15 k-points) to 15 s (25 k-points) on 4 vCPUs (AMD EPYC), summing to 36 s.", "r²SCAN+rVV10 relaxation in a fixed cell, 5 runs (12 atoms, 25 k-points, cell with vacuum): from 7 s (5 steps) to 11 s (6 steps) on 16 vCPUs (AMD EPYC), summing to 44 s.", "r²SCAN+rVV10 single point with band energies, 2 runs (12 atoms, bands at 43 k-points, cell with vacuum): 6 s (24 k-points) and 10 s (25 k-points) on 16 vCPUs (AMD EPYC).", "r²SCAN+rVV10 single point with band energies, 2 runs (12 atoms, bands at 10 k-points, cell with vacuum): 11 s (25 k-points) and 13 s (24 k-points) on 4 vCPUs (AMD EPYC).", "HSE06 single point with band energies, 2 runs (bands at 2 k-points): 15 s (12 atoms, 15 k-points, cell with vacuum) and 39 s (24 atoms, 24 k-points) on 16 vCPUs (AMD EPYC).", "r²SCAN+rVV10+SOC single point with band energies (12 atoms, 15 k-points, bands at 12 k-points, cell with vacuum): 15 s on 16 vCPUs (AMD EPYC).", "Together these used 44 vCPU-minutes."]}}